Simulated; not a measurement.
{"formula": "BeCN2", "space_group": "I-42d", "property": "point defect", "of": {"defect": "Si on N's site"}, "method": {"name": "HSE06 supercell at one k-point, with the atoms held where r²SCAN left them after a search in PBEsol, and corrected for its size", "program": "VASP 6.6.1, with our DFT code for the band gap and the permittivities, and pydefect 0.10.1 for the correction", "known_error": "Only two deep acceptors' levels were checked, which were 0.06 and 0.13 eV deeper than measured; it binds localised holes less deeply than our study in r²SCAN, by up to 2 eV in the widest gaps."}, "notes": ["Charges from +3 to −1 were calculated, in a supercell of 128 atoms whose images lie 10.9 Å apart. There, at one mean-value k-point, away from Γ, VASP relaxed 13 defect structures with PBEsol, and then, with r²SCAN, the best at each charge that the defect held. A relaxation stops, often at its first step in the second functional, once it is predicted to gain under 4 meV more in the first or 8 meV in the second, and that gain is counted. One that runs out of steps may have up to 50 meV left. The size correction (after Kumagai and Oba) uses a static permittivity of 5.3 to 9.0 by axis.", "VASP then ran HSE06 on six of the defect's structures and on the perfect cell, with the atoms held. Those are the states that were stable in r²SCAN or might become so, and the hybrid hasn't tested any other charge. The valence-band top is the perfect cell's highest level, moved by r²SCAN's step from its k-point to the true top, and the gap of 5.8 eV is HSE06's by our DFT code.", "Only the nearest neighbours are listed, so longer bonds may be left out.", "The remaining notes are on the crystal's structure and ground state.", "The gap in r²SCAN is typically 20 to 30% too narrow, by our tests."], "caution": "Some of these results are doubtful; see the notes after them.", "values": {"host_band_gap_eV": 5.8, "stable_charges": null, "transition_levels": [{"charges": "+3/+2", "above_valence_band_eV": 2.24, "below_conduction_band_eV": 3.56}, {"charges": "+2/0", "above_valence_band_eV": null, "below_conduction_band_eV": null}, {"charges": "0/-1", "above_valence_band_eV": 3.69, "below_conduction_band_eV": 2.11}]}, "structure": {"cell": {"a": 7.723, "c": 5.052}, "sites": [["Be", "8d", 0.0525, 0.25, 0.125], ["C", "8d", 0.5625, 0.25, 0.125], ["N", "16e", 0.0708, 0.6977, 0.3977]], "relaxed_in": "r²SCAN", "starting_structure": "a guess, made by putting other elements into another crystal's structure, and relaxing or resizing it with learned potentials"}, "ground_state": {"method": "r²SCAN", "program": "our DFT code", "energy_above_hull_meV_per_atom": 61, "magnetic_order": "none"}, "notes_on_the_results": {"notes": ["The study in r²SCAN has these doubts. The closed shell at a charge of +1 came out unstable beside a stable open one, from whose structure it wasn't started. So a lower form or spin of it may have been missed, and its energy and levels aren't settled. That charge may be the lowest in mid-gap, so the energy there isn't settled. By this method a hole also traps itself in the perfect crystal, by 0.51 eV, so no more than the rest of its depth binds it to the defect. The hybrid ran only on its structures, so a level beside a charge of +1 isn't settled here either.", "As the Fermi level rises through the gap, the defect's charge seems to go from +3 to +2, then 0, then −1. (+3/+2) lies 2.24 eV above the valence-band top and 3.56 eV below the conduction-band bottom. (+2/0) isn't settled, and came out 2.50 eV above the valence-band top and 3.30 eV below the conduction-band bottom. It takes more than one electron at once, but there the charge +1 lies 0.02 eV higher, so near that a negative U isn't shown. (0/−1) lies 3.69 eV above the valence-band top and 2.11 eV below the conduction-band bottom.", "Counting from the valence-band top, the study from r²SCAN's energies, in the same gap, has (+3/+2) at 2.10 eV; (+2/0) unsettled at 2.39 eV; (0/−1) at 3.92 eV. That study's energy at a charge of 0 isn't plain r²SCAN's, whose self-interaction tends to spread a carrier. The trapped hole's energy is taken from its orbital, as calculated in the same structure without that carrier. Not all of that study's levels are settled.", "At a charge of −1, it has 1 C at 1.67 Å and 2 Be at 2.08 to 2.12 Å, where N had 1 C at 1.22 Å and 2 Be at 1.72 to 1.78 Å. At a charge of 0, with one unpaired electron and 72% of the atoms' spin on one Si, one C and one N, it has 1 C at 1.69 Å and 2 Be at 2.11 to 2.14 Å, where N had 1 C at 1.22 Å and 2 Be at 1.72 to 1.78 Å. At a charge of +2, with one unpaired electron and 49% of the atoms' spin on one C, it has 1 C at 1.80 Å, 2 N at 1.81 to 1.90 Å and 1 Be at 2.20 Å, where N had 1 C at 1.22 Å and 1 Be at 1.72 Å, and lies 1.1 Å off the site, and 2 Be atoms have moved 1.1 to 1.2 Å off their sites. At a charge of +3, it has 2 N at 1.78 to 1.83 Å and 1 C at 1.89 Å, where N had 1 C at 1.22 Å, and lies 1.3 Å off the site, and 2 Be atoms have moved 1.1 to 1.3 Å off their sites.", "At a charge of +1, HSE06 leaves a force of 1.2 eV/Å, net of any in the perfect cell, on an atom of a localised state that misses being stable by 0.02 eV, so that state might gain up to some tenths of an eV by relaxing. With self-interaction taken out, the study in r²SCAN traps a hole 3.92 eV from the valence-band top, at a charge of 0. Methods can differ by half an eV or more on such a carrier, even on one structure.", "HSE06 often makes so wide a gap too narrow, by a few tenths of an eV or, in the widest, by over 2 eV, so levels may lie further from one edge or both than is given, and one just inside the true gap may be missed.", "The remaining notes are on the crystal's structure and ground state.", "The crystal lies 61 meV per atom above another structure of this formula, one from our own calculations in space group Cmc2_1."]}, "run_times": {"this_property": ["Our DFT code, r²SCAN single point (16 atoms, 81 k-points): 6 s on 4 vCPUs (AMD EPYC).", "Our DFT code, HSE06 single point with band energies (16 atoms, 45 k-points, bands at 3 k-points): 34 s on 16 vCPUs (AMD EPYC).", "Our DFT code, r²SCAN single point with band energies (16 atoms, 6×6×6 k-mesh, bands at 4 k-points): 9 s on 4 vCPUs (AMD EPYC).", "Our DFT code, r²SCAN DFPT Γ-point phonons, permittivity and Born charges with their ground state (16 atoms, 81 k-points, further k-points of its own for the field's response): 21 s on 16 vCPUs (AMD EPYC).", "pydefect, finite-size charge corrections, 23 runs: 2 to 4 s each on 4 vCPUs (AMD EPYC), summing to 60 s.", "Its runs, timed or not, include those on the perfect crystal, and the semilocal search for the defect's structures."]}}